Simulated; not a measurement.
{"formula": "Li2BeF4", "space_group": "R-3", "property": "infrared spectrum", "method": {"name": "r²SCAN, from the harmonic vibrations at Γ and the Born charges", "program": "dft", "known_error": "In our tests of r²SCAN on 200 measured infrared and Raman lines of 41 crystals, half of the frequencies were within 1.6% and nine in ten within 7%, soft ones worst, but no intensity was compared with a measurement."}, "notes": ["By symmetry, the optical modes are 21Ag + 21Eg, seen in Raman spectra alone; and 20Au + 20Eu, seen in infrared spectra alone.", "Only a few kinds of bond are examined in naming a mode's motion, so it may also stretch others.", "The lines are at their harmonic, transverse frequencies. Stability away from Γ wasn't calculated. Intensities are areas, averaged over directions and for a mole of the formula as it's written. A relative one has the largest as 100, and is null where symmetry forbids the line. Brackets give the direction of the field that is absorbed. Only the main shares of the kinetic energy are given.", "The remaining notes are on the crystal's structure and ground state.", "The gap of a halide in r²SCAN is typically 25 to 35% too narrow, by our tests."], "structure": {"cell": {"a": 13.257, "c": 8.856}, "sites": [["Li", "18f", 0.0168, 0.2078, 0.0851], ["Li", "18f", 0.0209, 0.2148, 0.4183], ["Be", "18f", 0.0157, 0.2122, 0.7504], ["F", "18f", 0.0057, 0.3237, 0.7512], ["F", "18f", 0.0762, 0.2046, 0.8963], ["F", "18f", 0.0827, 0.21, 0.6067], ["F", "18f", 0.1055, 0.2158, 0.2521]], "relaxed_in": "r²SCAN", "starting_structure": "a measured one from the Crystallography Open Database"}, "values": {"infrared_active_lines": 40, "strongest_line_cm-1": 780, "its_intensity_km_per_mol": 721, "total_intensity_km_per_mol": 2426, "highest_polar_longitudinal_frequency_cm-1": 920, "lines": [{"frequency_cm-1": 68, "symmetry": "Eg", "relative_intensity": null, "raman_active": true, "kinetic_energy": "F 88%"}, {"frequency_cm-1": 79, "symmetry": "Ag", "relative_intensity": null, "raman_active": true, "kinetic_energy": "F 85%", "motion": "turns BeF₄ groups"}, {"frequency_cm-1": 97, "symmetry": "Au (∥ c)", "relative_intensity": 0, "raman_active": false, "kinetic_energy": "F 78%", "motion": "shifts BeF₄ groups"}, {"frequency_cm-1": 98, "symmetry": "Au (∥ c)", "relative_intensity": 0, "raman_active": false, "kinetic_energy": "F 92%", "motion": "turns BeF₄ groups"}, {"frequency_cm-1": 99, "symmetry": "Ag", "relative_intensity": null, "raman_active": true, "kinetic_energy": "F 89%"}, {"frequency_cm-1": 105, "symmetry": "Eg", "relative_intensity": null, "raman_active": true, "kinetic_energy": "F 81%"}, {"frequency_cm-1": 106, "symmetry": "Eu (⊥ c)", "relative_intensity": 0, "raman_active": false, "kinetic_energy": "F 84%", "motion": "shifts BeF₄ groups"}, {"frequency_cm-1": 116, "symmetry": "Au (∥ c)", "relative_intensity": 1, "raman_active": false, "kinetic_energy": "F 97%", "motion": "turns BeF₄ groups"}, {"frequency_cm-1": 119, "symmetry": "Eu (⊥ c)", "relative_intensity": 0, "raman_active": false, "kinetic_energy": "F 87%", "motion": "turns BeF₄ groups"}, {"frequency_cm-1": 121, "symmetry": "Eg", "relative_intensity": null, "raman_active": true, "kinetic_energy": "F 88%"}, {"frequency_cm-1": 128, "symmetry": "Ag", "relative_intensity": null, "raman_active": true, "kinetic_energy": "F 88%"}, {"frequency_cm-1": 132, "symmetry": "Eg", "relative_intensity": null, "raman_active": true, "kinetic_energy": "F 85%"}, {"frequency_cm-1": 143, "symmetry": "Au (∥ c)", "relative_intensity": 0, "raman_active": false, "kinetic_energy": "F 85%", "motion": "shifts BeF₄ groups"}, {"frequency_cm-1": 147, "symmetry": "Eu (⊥ c)", "relative_intensity": 0, "raman_active": false, "kinetic_energy": "F 90%", "motion": "turns BeF₄ groups"}, {"frequency_cm-1": 154, "symmetry": "Eu (⊥ c)", "relative_intensity": 2, "raman_active": false, "kinetic_energy": "F 87%", "motion": "turns BeF₄ groups"}, {"frequency_cm-1": 154, "symmetry": "Ag", "relative_intensity": null, "raman_active": true, "kinetic_energy": "F 79%"}, {"frequency_cm-1": 166, "symmetry": "Ag", "relative_intensity": null, "raman_active": true, "kinetic_energy": "F 83%"}, {"frequency_cm-1": 171, "symmetry": "Eg", "relative_intensity": null, "raman_active": true, "kinetic_energy": "F 86%"}, {"frequency_cm-1": 176, "symmetry": "Ag", "relative_intensity": null, "raman_active": true, "kinetic_energy": "F 82%"}, {"frequency_cm-1": 189, "symmetry": "Eu (⊥ c)", "relative_intensity": 0, "raman_active": false, "kinetic_energy": "F 81%", "motion": "shifts BeF₄ groups"}, {"frequency_cm-1": 205, "symmetry": "Au (∥ c)", "relative_intensity": 2, "raman_active": false, "kinetic_energy": "F 93%"}, {"frequency_cm-1": 213, "symmetry": "Eg", "relative_intensity": null, "raman_active": true, "kinetic_energy": "F 78%"}, {"frequency_cm-1": 252, "symmetry": "Eu (⊥ c)", "relative_intensity": 1, "raman_active": false, "kinetic_energy": "F 88%", "motion": "bends BeF₄ groups"}, {"frequency_cm-1": 254, "symmetry": "Ag", "relative_intensity": null, "raman_active": true, "kinetic_energy": "F 86%", "motion": "bends BeF₄ groups"}, {"frequency_cm-1": 254, "symmetry": "Eg", "relative_intensity": null, "raman_active": true, "kinetic_energy": "F 90%", "motion": "bends BeF₄ groups"}, {"frequency_cm-1": 258, "symmetry": "Au (∥ c)", "relative_intensity": 0, "raman_active": false, "kinetic_energy": "F 81%, Li 16%", "motion": "bends BeF₄ groups"}, {"frequency_cm-1": 268, "symmetry": "Ag", "relative_intensity": null, "raman_active": true, "kinetic_energy": "F 76%, Li 24%"}, {"frequency_cm-1": 274, "symmetry": "Eu (⊥ c)", "relative_intensity": 5, "raman_active": false, "kinetic_energy": "F 79%, Li 20%", "motion": "bends BeF₄ groups"}, {"frequency_cm-1": 296, "symmetry": "Eg", "relative_intensity": null, "raman_active": true, "kinetic_energy": "F 81%, Li 18%", "motion": "bends BeF₄ groups"}, {"frequency_cm-1": 305, "symmetry": "Au (∥ c)", "relative_intensity": 0, "raman_active": false, "kinetic_energy": "F 85%"}, {"frequency_cm-1": 308, "symmetry": "Ag", "relative_intensity": null, "raman_active": true, "kinetic_energy": "F 73%, Li 20%", "motion": "bends BeF₄ groups"}, {"frequency_cm-1": 326, "symmetry": "Ag", "relative_intensity": null, "raman_active": true, "kinetic_energy": "F 64%, Li 27%", "motion": "bends BeF₄ groups"}, {"frequency_cm-1": 328, "symmetry": "Eg", "relative_intensity": null, "raman_active": true, "kinetic_energy": "F 68%, Li 27%", "motion": "bends BeF₄ groups"}, {"frequency_cm-1": 338, "symmetry": "Eu (⊥ c)", "relative_intensity": 2, "raman_active": false, "kinetic_energy": "F 65%, Li 29%", "motion": "bends BeF₄ groups"}, {"frequency_cm-1": 346, "symmetry": "Au (∥ c)", "relative_intensity": 0, "raman_active": false, "kinetic_energy": "F 76%, Li 18%", "motion": "bends BeF₄ groups"}, {"frequency_cm-1": 354, "symmetry": "Au (∥ c)", "relative_intensity": 0, "raman_active": false, "kinetic_energy": "F 66%, Li 29%", "motion": "bends BeF₄ groups"}, {"frequency_cm-1": 357, "symmetry": "Eg", "relative_intensity": null, "raman_active": true, "kinetic_energy": "F 71%, Li 22%", "motion": "bends BeF₄ groups"}, {"frequency_cm-1": 362, "symmetry": "Eu (⊥ c)", "relative_intensity": 3, "raman_active": false, "kinetic_energy": "F 76%, Li 17%", "motion": "bends BeF₄ groups"}, {"frequency_cm-1": 375, "symmetry": "Eg", "relative_intensity": null, "raman_active": true, "kinetic_energy": "F 70%, Li 24%", "motion": "bends BeF₄ groups"}, {"frequency_cm-1": 379, "symmetry": "Ag", "relative_intensity": null, "raman_active": true, "kinetic_energy": "F 72%, Li 24%", "motion": "bends BeF₄ groups"}, {"frequency_cm-1": 380, "symmetry": "Eu (⊥ c)", "relative_intensity": 6, "raman_active": false, "kinetic_energy": "F 72%, Li 21%", "motion": "bends BeF₄ groups"}, {"frequency_cm-1": 387, "symmetry": "Au (∥ c)", "relative_intensity": 1, "raman_active": false, "kinetic_energy": "F 80%", "motion": "bends BeF₄ groups"}, {"frequency_cm-1": 433, "symmetry": "Eu (⊥ c)", "relative_intensity": 23, "raman_active": false, "kinetic_energy": "Li 61%, F 38%"}, {"frequency_cm-1": 433, "symmetry": "Au (∥ c)", "relative_intensity": 1, "raman_active": false, "kinetic_energy": "Li 68%, F 31%"}, {"frequency_cm-1": 438, "symmetry": "Ag", "relative_intensity": null, "raman_active": true, "kinetic_energy": "Li 70%, F 29%"}, {"frequency_cm-1": 449, "symmetry": "Eg", "relative_intensity": null, "raman_active": true, "kinetic_energy": "Li 64%, F 36%"}, {"frequency_cm-1": 454, "symmetry": "Au (∥ c)", "relative_intensity": 18, "raman_active": false, "kinetic_energy": "Li 69%, F 31%"}, {"frequency_cm-1": 460, "symmetry": "Eu (⊥ c)", "relative_intensity": 19, "raman_active": false, "kinetic_energy": "Li 69%, F 31%"}, {"frequency_cm-1": 463, "symmetry": "Eg", "relative_intensity": null, "raman_active": true, "kinetic_energy": "Li 62%, F 38%"}, {"frequency_cm-1": 465, "symmetry": "Ag", "relative_intensity": null, "raman_active": true, "kinetic_energy": "Li 72%, F 27%"}, {"frequency_cm-1": 469, "symmetry": "Eu (⊥ c)", "relative_intensity": 32, "raman_active": false, "kinetic_energy": "Li 72%, F 28%"}, {"frequency_cm-1": 472, "symmetry": "Eg", "relative_intensity": null, "raman_active": true, "kinetic_energy": "Li 70%, F 30%"}, {"frequency_cm-1": 475, "symmetry": "Au (∥ c)", "relative_intensity": 1, "raman_active": false, "kinetic_energy": "Li 61%, F 38%"}, {"frequency_cm-1": 479, "symmetry": "Ag", "relative_intensity": null, "raman_active": true, "kinetic_energy": "Li 73%, F 27%"}, {"frequency_cm-1": 482, "symmetry": "Au (∥ c)", "relative_intensity": 36, "raman_active": false, "kinetic_energy": "Li 78%, F 21%"}, {"frequency_cm-1": 485, "symmetry": "Eg", "relative_intensity": null, "raman_active": true, "kinetic_energy": "Li 66%, F 34%"}, {"frequency_cm-1": 492, "symmetry": "Eu (⊥ c)", "relative_intensity": 11, "raman_active": false, "kinetic_energy": "Li 68%, F 32%"}, {"frequency_cm-1": 501, "symmetry": "Ag", "relative_intensity": null, "raman_active": true, "kinetic_energy": "Li 65%, F 34%"}, {"frequency_cm-1": 503, "symmetry": "Eg", "relative_intensity": null, "raman_active": true, "kinetic_energy": "Li 64%, F 35%"}, {"frequency_cm-1": 503, "symmetry": "Au (∥ c)", "relative_intensity": 0, "raman_active": false, "kinetic_energy": "Li 74%, F 25%"}, {"frequency_cm-1": 507, "symmetry": "Eu (⊥ c)", "relative_intensity": 0, "raman_active": false, "kinetic_energy": "Li 68%, F 31%"}, {"frequency_cm-1": 519, "symmetry": "Au (∥ c)", "relative_intensity": 0, "raman_active": false, "kinetic_energy": "Li 63%, F 36%"}, {"frequency_cm-1": 519, "symmetry": "Ag", "relative_intensity": null, "raman_active": true, "kinetic_energy": "Li 68%, F 31%"}, {"frequency_cm-1": 519, "symmetry": "Eu (⊥ c)", "relative_intensity": 2, "raman_active": false, "kinetic_energy": "Li 65%, F 34%"}, {"frequency_cm-1": 529, "symmetry": "Eg", "relative_intensity": null, "raman_active": true, "kinetic_energy": "Li 62%, F 38%"}, {"frequency_cm-1": 536, "symmetry": "Ag", "relative_intensity": null, "raman_active": true, "kinetic_energy": "Li 68%, F 32%"}, {"frequency_cm-1": 567, "symmetry": "Ag", "relative_intensity": null, "raman_active": true, "kinetic_energy": "F 96%", "motion": "stretches Be–F symmetrically"}, {"frequency_cm-1": 603, "symmetry": "Eu (⊥ c)", "relative_intensity": 0, "raman_active": false, "kinetic_energy": "F 69%, Li 31%", "motion": "stretches Be–F symmetrically"}, {"frequency_cm-1": 638, "symmetry": "Eg", "relative_intensity": null, "raman_active": true, "kinetic_energy": "F 54%, Li 45%"}, {"frequency_cm-1": 641, "symmetry": "Au (∥ c)", "relative_intensity": 0, "raman_active": false, "kinetic_energy": "F 56%, Li 43%", "motion": "stretches Be–F symmetrically"}, {"frequency_cm-1": 778, "symmetry": "Au (∥ c)", "relative_intensity": 3, "raman_active": false, "kinetic_energy": "Be 82%, F 17%", "motion": "stretches Be–F antisymmetrically"}, {"frequency_cm-1": 780, "symmetry": "Eu (⊥ c)", "relative_intensity": 100, "raman_active": false, "kinetic_energy": "Be 82%, F 17%", "motion": "stretches Be–F antisymmetrically"}, {"frequency_cm-1": 790, "symmetry": "Ag", "relative_intensity": null, "raman_active": true, "kinetic_energy": "Be 82%, F 16%", "motion": "stretches Be–F antisymmetrically"}, {"frequency_cm-1": 798, "symmetry": "Eg", "relative_intensity": null, "raman_active": true, "kinetic_energy": "Be 81%, F 18%", "motion": "stretches Be–F antisymmetrically"}, {"frequency_cm-1": 804, "symmetry": "Au (∥ c)", "relative_intensity": 50, "raman_active": false, "kinetic_energy": "Be 82%, F 16%", "motion": "stretches Be–F antisymmetrically"}, {"frequency_cm-1": 814, "symmetry": "Eg", "relative_intensity": null, "raman_active": true, "kinetic_energy": "Be 82%, F 15%", "motion": "stretches Be–F antisymmetrically"}, {"frequency_cm-1": 823, "symmetry": "Eu (⊥ c)", "relative_intensity": 10, "raman_active": false, "kinetic_energy": "Be 80%, F 17%", "motion": "stretches Be–F antisymmetrically"}, {"frequency_cm-1": 835, "symmetry": "Ag", "relative_intensity": null, "raman_active": true, "kinetic_energy": "Be 80%", "motion": "stretches Be–F antisymmetrically"}, {"frequency_cm-1": 861, "symmetry": "Eg", "relative_intensity": null, "raman_active": true, "kinetic_energy": "Be 79%, F 17%", "motion": "stretches Be–F antisymmetrically"}, {"frequency_cm-1": 864, "symmetry": "Au (∥ c)", "relative_intensity": 0, "raman_active": false, "kinetic_energy": "Be 79%, F 18%", "motion": "stretches Be–F antisymmetrically"}, {"frequency_cm-1": 871, "symmetry": "Ag", "relative_intensity": null, "raman_active": true, "kinetic_energy": "Be 79%, F 17%", "motion": "stretches Be–F antisymmetrically"}, {"frequency_cm-1": 877, "symmetry": "Eu (⊥ c)", "relative_intensity": 3, "raman_active": false, "kinetic_energy": "Be 79%, F 18%", "motion": "stretches Be–F antisymmetrically"}]}, "ground_state": {"method": "r²SCAN", "program": "dft", "energy_above_hull_meV_per_atom": 0, "magnetic_order": "none"}, "notes_on_the_results": {"notes": ["The Born charges, as means over directions and each element's atoms, are 1.01 for Li, 1.75 for Be and −0.94 for F. A line's dipole needn't follow from the mean Born charges, since their principal values run from −1.27 to −0.69 for F."]}, "run_times": {"this_property": ["r²SCAN DFPT Γ-point phonons, permittivity and Born charges with their ground state (42 atoms, 3×3×3 k-mesh, further k-points of its own for the field's response): 64 s on 16 vCPUs (AMD EPYC)."]}}